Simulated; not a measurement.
{"formula": "K5AgO2S", "space_group": "P4/mmm", "property": "spin–orbit splittings at the band edges", "method": {"name": "r²SCAN with spin–orbit coupling", "program": "dft", "known_error": "In our tests on 11 semiconductors with no atom heavier than tellurium, r²SCAN's split-off energies were typically 5% under the measured ones (in Carrier and Wei, arXiv:cond-mat/0403409), while its gaps are usually too narrow, and its spin splittings have had only one test against measurement (Sakano et al., arXiv:1205.3005)."}, "notes": ["The bands, and so the gap, were made self-consistent with spin–orbit coupling, with no atom moved.", "The crystal has an inversion, which with time reversal keeps every level twofold, so no band's spins are split.", "The remaining notes are on the crystal's structure and ground state.", "r²SCAN+rVV10 puts Cu's and Ag's filled d levels too high, so such a compound's gap is typically 0.6 to 1.1 eV too narrow, and can close."], "values": {"r²SCAN_gap_without_the_coupling_eV": 1.95, "r²SCAN_gap_with_the_coupling_eV": 1.91, "valence_top_at": "Z", "conduction_bottom_at": "X", "valence_spin_splitting_meV": 0, "valence_spin_splitting_coefficient_α_eV_Å": 0, "conduction_spin_splitting_meV": 0, "conduction_spin_splitting_coefficient_α_eV_Å": 0}, "structure": {"cell": {"a": 5.166, "c": 9.114}, "sites": [["K", "1a", 0, 0, 0], ["K", "4i", 0, 0.5, 0.2394], ["Ag", "1b", 0, 0, 0.5], ["O", "2g", 0, 0, 0.2803], ["S", "1c", 0.5, 0.5, 0]], "relaxed_in": "r²SCAN+rVV10", "starting_structure": "a calculated one from the Open Quantum Materials Database"}, "ground_state": {"method": "r²SCAN+rVV10", "program": "dft", "energy_above_hull_meV_per_atom": 33, "magnetic_order": "none"}, "notes_on_the_results": {"notes": ["Without the coupling, neither edge is a threefold level that lies clear of the other bands, so no split-off energy is given."]}, "run_times": {"this_property": ["r²SCAN single point, 2 runs (9 atoms): 5 s (75 k-points) and 7 s (150 k-points) on 4 vCPUs.", "r²SCAN single point with band energies, 2 runs (9 atoms, 75 k-points): 5 s (bands at 22 k-points) and 15 s (bands at 45 k-points) on 4 vCPUs (Intel Xeon).", "r²SCAN+SOC single point with band energies (9 atoms, 75 k-points, with a search for the band edges over many further k-points): 8 s on 16 vCPUs (AMD EPYC).", "Together these used 4.3 vCPU-minutes."]}}